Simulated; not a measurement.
{"fragment": "ZrCl2", "formula": "ZrCl2", "face": "D0₂₃-ZrAl₃(110)", "about": "Part of a network of reactions for the thermal atomic layer deposition of ZrAl3 on itself. The slab was cut from the crystal at rev-vdW-DF2's lattice (a = 4.007, c = 17.296 Å), and is 8.6 Å thick, with its lowest 57% of atoms held and Al outermost. In rev-vdW-DF2 it had the lowest surface energy of 26 endings of 5 low-index faces that aren't polar, each in its smallest cell, at chemical potentials midway between those of the film's equilibria with its two neighbouring solids. In rev-vdW-DF2's tests of this slab with Cl, CO and an adatom, a finer k-mesh than the energies' moved an energy of adsorption by up to 0.03 eV (1.9%), a wider cell (where the site was the same) by 0.01 eV (0.7%), and more held layers by 0.05 eV (3.6%), where the percentages are of those energies' mean size. The film is taken to be this form of the crystal, though it may grow in another, or be amorphous.", "method": "Plane-wave PAW DFT. rev-vdW-DF2 made the structures and vibrations, from starts that learned potentials proposed, and r²SCAN+rVV10, optB88-vdW and RPBE are single points on those structures. optB88-vdW is close kin to rev-vdW-DF2, so their agreement shows little, and RPBE has no dispersion, so it binds large fragments too weakly. A star marks what is adsorbed. Each fragment is alone in its cell on a clean face, where a film that grows is crowded and rough. Energies are electronic, with no zero-point energy unless they say so. The slab is Al66Zr18, with its lowest 48 atoms held, in a cell of 1.47 nm² by 25 Å, with a dipole correction. Its k-mesh is 2×2 shifted for structures and 3×3 shifted for energies, which are extrapolated from a Gaussian smearing of 0.2 eV. Each energy had a search for lower electronic states. rev-vdW-DF2's also tested for a magnet, and the other methods have spin only where it found one. Free molecules and solids were relaxed in rev-vdW-DF2 too, in cells and meshes of their own, and each method has one cutoff for them and the slab. Atoms count as bonded within 1.22 times the sum of their covalent radii plus 0.1 Å, and hollows of different stacking aren't told apart. Wavenumbers are with the slab held still, so by the reduced mass the stretch of a bond to one of its atoms is too low, by up to about half where that atom is much the lighter.", "search": "The learned potential PET-MAD relaxed 112 starts, which were made by docking it at random sites. It then tried 64 changes to the lowest. Another learned potential relaxed 144 more starts. DFT relaxed 5 of the proposed structures.", "known_errors": ["Against 9 binding energies of H, O and small molecules on Ru, Rh and Ir, derived from measurements, the mean absolute error was 0.33 eV (29% of the mean size) in rev-vdW-DF2, 0.49 (43%) in r²SCAN+rVV10, 0.33 (29%) in optB88-vdW and 0.29 (25%) in RPBE. In rev-vdW-DF2, all of them were too strong. RPBE's error is mostly that of NH₃ and two alkanes, which it binds too weakly or not at all. In rev-vdW-DF2, 7 differences between them of over 0.2 eV (0.61 on average) were 25% off, and 100% had the right sign. So rev-vdW-DF2 missed our pass mark (0.2 eV and 25%, with differences under 50% off and 85% right in sign). Trends between faces are barely tested. No measured case had a halogen, a precursor or a large ligand, or was on Mo or a compound.", "In all 26 whole reactions that were checked against tabulated enthalpies (of metal halides, carbonyls and RuO₄), all four methods put the way from the gaseous precursor to the film too far uphill, by a mean 1.6 to 1.9 eV a molecule (47% to 57% of the mean size). Their spread doesn't show this error, and how it's shared among the steps is unknown.", "A random 75 early fragments were searched again, about three times as hard and from another seed. In rev-vdW-DF2 that found a state over 0.1 eV lower (3% of a mean formation energy) in 6 of them, by at most 0.8 eV. The larger ones among them had had about 50 to 65 starts on PET-MAD, where later ones have 112."], "formation_energy_eV": {"reaction": "Zr(solid) + 2 HCl(g) → ZrCl2* + H2(g)", "rev-vdW-DF2": -3.97, "r²SCAN+rVV10": -4.27, "optB88-vdW": -4.11, "RPBE": -3.57, "range": "0.70 eV, 18% of their mean size (0.30 eV without RPBE)", "signs": "agree"}, "in_rev-vdW-DF2": {"bonded": "Zr to 5 Al; Cl to 1 Al", "bonds_to_the_slab_Å": {"Zr1–Al(s)": [2.82, 2.9, 2.92, 2.95, 3.09], "Cl3–Al(s)": [2.54]}, "own_bonds_Å": {"Zr1–Cl2": 2.38, "Zr1–Cl3": 2.48}, "bader_charge_e": -0.03, "bader_charges_e": {"Zr1": 1.35, "Cl2": -0.64, "Cl3": -0.74}, "work_function_eV": {"clean": 4.21, "with_it": 4.56}, "largest_move_of_a_slab_atom_Å": 0.35, "wavenumbers_cm-1": "36 48 64 76 108 133 144 293 352", "poses_and_their_eV_above_it_on_the_structures_mesh": [["Zr to 5 Al; Cl to 1 Al", 0.0], ["Zr to 5 Al and 1 Zr; Cl to 1 Al (×2)", 0.5]], "structure_Å": "Zr1 0.00 0.00 1.36; Cl2 -1.64 -0.46 3.02; Cl3 2.31 0.06 2.25; Al(s) 0.03 0.10 -1.46; Al(s) -2.54 0.62 0.00; Al(s) -0.51 2.57 0.13; Al(s) 0.57 -2.41 -0.19; Al(s) 2.62 -0.42 -0.22"}, "run_times": ["a search for a fragment's poses with the learned potential PET-MAD (87 atoms): 950 s on 16 vCPUs (Intel Xeon).", "relaxations with a learned potential, and not DFT (87 atoms): 20 s on one shared H100.", "rev-vdW-DF2 relaxation of a slab, 6 runs (84 to 87 atoms): 34 to 334 s each on 16 vCPUs (AMD EPYC, Intel Xeon).", "rev-vdW-DF2 single point on a slab, with a search for lower electronic states, 3 runs (84 to 87 atoms): 63 to 473 s each on 16 vCPUs (AMD EPYC, Intel Xeon).", "r²SCAN+rVV10 single point on a slab, with a search for lower electronic states, 2 runs (84 to 87 atoms): 99 to 130 s each on 16 vCPUs (AMD EPYC, Intel Xeon).", "optB88-vdW single point on a slab, with a search for lower electronic states, 2 runs (84 to 87 atoms): 56 to 81 s each on 16 vCPUs (AMD EPYC, Intel Xeon).", "RPBE single point on a slab, with a search for lower electronic states, 2 runs (84 to 87 atoms): 31 to 36 s each on 16 vCPUs (AMD EPYC).", "rev-vdW-DF2 force constants of an adsorbate by finite differences in the DFT code (87 atoms): 389 s on 16 vCPUs (AMD EPYC)."]}